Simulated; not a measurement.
{"material": "amorphous B₆₅La₂₃Si₁₂ oxynitride with 10% N", "family": "silicate glasses and oxynitrides", "design": {"base": "B", "second": "Si", "second_percent": 12, "third": "La", "third_percent": 23, "fourth": null, "fourth_percent": 0, "nitrogen": 10}, "nominal_atomic_percent": {"B": 26.15, "La": 9.25, "N": 5.98, "O": 53.79, "Si": 4.83}, "method": "One cell of this glass, which learned potentials quenched from the melt and DFT then relaxed. One cell's values scatter about the glass's. Springs kept the hot anions from pairing. So fast a quench leaves more disorder than a real glass has, and the composition may really crystallise or unmix. VASP then calculated the cells in r²SCAN+rVV10 at one k-point, without spin. A cell counts as relaxed if no force is over 0.15 eV/Å. A learned potential proposes how the ions follow a strain or a field, and directions in which it slides are pinned. That can leave one cell's modulus a fifth too high. The moduli are Voigt's averages, an upper bound. Neighbours are counted within 1.32 times the cation's usual distance to its three nearest anions, and their means are over the cations. The mean bond length averages each kind of bond's median. The formation energy is from the elements' crystals and molecules, whose runs had their own cutoff and k-meshes, with no correction. ε∞ and the Born charges are plain r²SCAN's. The spectrum is VASP's r²SCAN+U, with a U of 3 eV on La's 4f shell, in Dudarev's form. It is of independent electrons on a 2×2×2 mesh, with the empty bands raised by HSE06's shift from r²SCAN+U's levels. Tauc's line is fitted where α is 30,000 to 200,000 per cm, and no gap is given where it ends well below the cells' lowest transitions. The index is at 633 nm, from ε∞ in a finite field, with that spectrum's dispersion.", "check_against_measurements": {"summary": "Against measurements on dense films and bulk glasses of oxides and oxynitrides, this method's mean error, and its root-mean-square error in a change, were: density 1% low and 5% (45 cases); Young's modulus 18% low and 21% (29 cases); index 1% high and 3% (34 cases); dielectric constant κ 3% low and 37% (76 cases); Tauc gap 13% low and 23% (31 cases, and 1 with no value). Over amorphous materials of all sorts, they were 1% high and 2% for 50 bond lengths, and 1% high and 13% for 53 coordination numbers. No formation energy or thermal conductivity was compared. Those cases had no U on La, so the Tauc gap and the index with it haven't been compared with measurements.", "properties": {"density": {"bar": "met", "least_change_taken_as_resolved": "12%"}, "Young's modulus": {"bar": "missed, with an error in a change of 21% (23% among films), against a bar of 11% and 64% for predicting no change", "least_change_taken_as_resolved": "26%"}, "refractive index": {"bar": "missed, with an error in a change of 4.1% among films, against a bar of 3.5% and 19% for predicting no change", "least_change_taken_as_resolved": "7%"}, "dielectric constant κ": {"bar": "missed, with an error in a change of 37% (45% among films), against a bar of 15% and 90% for predicting no change", "least_change_taken_as_resolved": "57%"}, "Tauc gap": {"bar": "missed, with an error in a change of 23%, against a bar of 9% and 39% for predicting no change", "least_change_taken_as_resolved": "26%"}, "mean bond length": {"bar": "missed, with an error in a change of 2.7% among films, against a bar of 2% and 22% for predicting no change", "least_change_taken_as_resolved": "4%"}, "mean coordination number": {"bar": "missed, with an error in a change of 13% (15% among films), against a bar of 10% and 69% for predicting no change", "least_change_taken_as_resolved": "17%"}}}, "atoms_in_the_cell": {"B": 25, "La": 9, "N": 6, "O": 52, "Si": 5}, "density_g_per_cm3": 3.417, "youngs_modulus_gpa": 58.361, "mean_coordination": 4.205, "mean_bond_length_angstrom": 1.916, "formation_energy_ev_per_atom": -2.729, "static_dielectric_constant": 8.948, "refractive_index": 1.702, "tauc_gap_ev": 4.949, "bulk_modulus_gpa": 46.183, "shear_modulus_gpa": 22.631, "electronic_dielectric_constant": 2.84, "hse06_gap_between_levels_at_gamma_ev": 4.991, "failures": [], "structure_from_the_learned_potential": {"cubic_cell_side_angstrom": 10.752, "positions_angstrom": {"B": [[6.073, 8.933, 5.477], [0.381, 8.516, 7.288], [0.839, 4.979, 4.349], [5.875, 8.933, 3.089], [3.389, 10.408, 9.691], [10.32, 5.24, 2.321], [9.761, 3.801, 0.358], [3.946, 5.031, 2.646], [5.462, 6.835, 1.979], [7.935, 1.995, 0.43], [8.444, 10.078, 5.492], [1.669, 1.257, 10.021], [0.032, 9.765, 2.666], [9.281, 6.165, 9.509], [0.144, 7.158, 3.58], [8.365, 10.585, 9.975], [5.159, 9.129, 8.831], [2.394, 6.013, 8.638], [5.067, 4.957, 4.901], [4.665, 6.639, 8.984], [10.426, 1.062, 5.447], [9.843, 3.014, 3.702], [4.393, 1.415, 3.501], [1.562, 9.347, 3.775], [5.8, 1.657, 5.466]], "La": [[8.605, 7.961, 1.222], [8.009, 0.786, 2.905], [2.926, 6.822, 5.751], [1.163, 3.234, 6.937], [4.962, 3.137, 7.946], [2.968, 10.729, 6.396], [7.569, 8.164, 7.958], [1.632, 2.441, 2.941], [6.506, 4.628, 0.26]], "N": [[0.92, 6.396, 4.472], [9.023, 2.698, 10.538], [10.634, 4.302, 3.454], [0.442, 8.538, 3.316], [7.484, 9.215, 5.736], [9.29, 0.256, 5.111]], "O": [[2.346, 1.886, 0.302], [0.846, 5.599, 1.593], [8.405, 3.156, 3.986], [9.035, 0.502, 8.958], [4.165, 5.498, 3.976], [5.521, 9.483, 4.305], [1.799, 4.189, 4.97], [9.557, 2.875, 7.869], [9.84, 6.561, 2.813], [5.091, 1.049, 6.39], [9.319, 4.642, 1.344], [9.908, 8.396, 7.508], [7.164, 2.552, 1.355], [5.679, 1.561, 4.063], [4.304, 1.408, 2.11], [8.047, 6.494, 9.921], [1.623, 8.593, 7.091], [0.579, 1.768, 9.389], [8.291, 4.579, 6.267], [2.565, 9.13, 4.595], [0.709, 0.746, 6.274], [3.312, 1.345, 4.282], [2.079, 0.037, 9.556], [4.241, 0.194, 10.594], [3.302, 3.938, 2.351], [10.382, 6.638, 10.218], [3.473, 6.829, 8.31], [8.354, 9.261, 10.02], [10.534, 2.37, 4.935], [9.985, 2.074, 2.626], [4.83, 2.783, 10.472], [6.722, 2.595, 5.931], [9.715, 10.058, 1.938], [3.817, 9.524, 8.756], [5.086, 5.422, 9.297], [4.685, 4.826, 6.176], [4.583, 5.79, 1.659], [2.158, 5.855, 9.989], [6.725, 6.63, 1.575], [0.173, 4.092, 10.419], [6.326, 4.688, 4.388], [2.957, 2.137, 7.674], [5.412, 7.791, 9.241], [7.776, 0.622, 0.216], [9.454, 5.397, 8.381], [1.159, 10.574, 3.066], [5.016, 7.931, 2.64], [6.169, 9.895, 8.52], [7.209, 3.847, 8.664], [5.343, 8.162, 6.299], [6.983, 9.316, 2.427], [1.724, 5.475, 7.628]], "Si": [[0.784, 5.575, 0.01], [9.736, 1.928, 9.195], [7.476, 3.798, 5.1], [4.029, 1.675, 0.53], [8.51, 4.179, 7.826]]}}, "structure_relaxed_by_dft": {"cubic_cell_side_angstrom": 10.779, "positions_angstrom": {"B": [[6.096, 8.961, 5.513], [0.375, 8.525, 7.303], [0.847, 4.973, 4.347], [5.891, 8.954, 3.105], [3.418, 10.457, 9.693], [10.342, 5.256, 2.33], [9.774, 3.811, 0.366], [3.944, 5.026, 2.655], [5.49, 6.829, 2.003], [7.959, 1.998, 0.429], [8.473, 10.101, 5.522], [1.685, 1.288, 10.007], [0.013, 9.775, 2.729], [9.315, 6.188, 9.53], [0.147, 7.171, 3.616], [8.408, 10.611, 10.011], [5.195, 9.149, 8.856], [2.407, 6.019, 8.656], [5.067, 4.968, 4.914], [4.681, 6.659, 8.998], [10.442, 1.071, 5.446], [9.865, 3.032, 3.705], [4.399, 1.422, 3.503], [1.554, 9.377, 3.838], [5.812, 1.645, 5.476]], "La": [[8.61, 7.98, 1.234], [8.03, 0.796, 2.906], [2.932, 6.844, 5.758], [1.147, 3.249, 6.936], [4.974, 3.169, 7.959], [2.965, 0.006, 6.424], [7.601, 8.184, 7.989], [1.623, 2.425, 2.934], [6.542, 4.634, 0.243]], "N": [[0.942, 6.39, 4.479], [9.036, 2.712, 10.561], [10.656, 4.313, 3.457], [0.423, 8.566, 3.411], [7.506, 9.238, 5.764], [9.313, 0.256, 5.122]], "O": [[2.354, 1.902, 0.283], [0.85, 5.607, 1.593], [8.414, 3.172, 3.982], [9.042, 0.524, 8.981], [4.151, 5.488, 3.994], [5.542, 9.493, 4.329], [1.795, 4.17, 4.971], [9.567, 2.891, 7.881], [9.882, 6.59, 2.817], [5.111, 1.03, 6.406], [9.33, 4.66, 1.349], [9.927, 8.399, 7.509], [7.173, 2.557, 1.348], [5.691, 1.548, 4.069], [4.302, 1.427, 2.111], [8.083, 6.52, 9.957], [1.619, 8.608, 7.108], [0.575, 1.789, 9.394], [8.297, 4.591, 6.269], [2.574, 9.168, 4.644], [0.724, 0.764, 6.257], [3.314, 1.361, 4.286], [2.117, 0.082, 9.514], [4.245, 0.199, 10.631], [3.287, 3.936, 2.36], [10.426, 6.647, 10.231], [3.48, 6.85, 8.336], [8.424, 9.282, 10.05], [10.54, 2.386, 4.937], [10.003, 2.082, 2.626], [4.847, 2.792, 10.485], [6.73, 2.598, 5.935], [9.727, 10.053, 1.988], [3.858, 9.562, 8.77], [5.101, 5.433, 9.303], [4.7, 4.855, 6.199], [4.611, 5.78, 1.685], [2.166, 5.843, 10.006], [6.756, 6.615, 1.598], [0.164, 4.101, 10.449], [6.327, 4.696, 4.401], [2.961, 2.184, 7.669], [5.434, 7.805, 9.26], [7.83, 0.613, 0.244], [9.464, 5.427, 8.387], [1.145, 10.598, 3.113], [5.046, 7.931, 2.659], [6.22, 9.915, 8.576], [7.227, 3.88, 8.672], [5.363, 8.194, 6.344], [6.987, 9.357, 2.43], [1.742, 5.474, 7.638]], "Si": [[0.794, 5.58, 0.01], [9.758, 1.946, 9.214], [7.484, 3.802, 5.101], [4.039, 1.69, 0.528], [8.533, 4.201, 7.831]]}}, "run_times": ["melt and quench on the learned potential PET-MAD-S 1.6 (with VASP's single points, to correct its pressure), 6 runs (97 to 102 atoms): 3,754 to 4,900 s each on 4 vCPUs (AMD EPYC, Intel Xeon).", "r²SCAN+rVV10 relaxation in VASP, 6 runs (97 to 102 atoms): 274 to 874 s each on 16 vCPUs (AMD EPYC, Intel Xeon).", "r²SCAN response to a field in VASP, 4 runs (97 to 102 atoms): 1,071 to 2,603 s each on 16 vCPUs (AMD EPYC, Intel Xeon).", "r²SCAN+rVV10 force constants in VASP, 4 runs (97 to 102 atoms): 564 to 911 s each on 16 vCPUs (AMD EPYC, Intel Xeon).", "r²SCAN+rVV10 elastic constants in VASP, 6 runs (97 to 102 atoms): 935 to 1,366 s each on 16 vCPUs (AMD EPYC, Intel Xeon).", "HSE06 levels in VASP, 4 runs (97 to 102 atoms): 123 to 292 s each on 16 vCPUs (AMD EPYC, Intel Xeon).", "r²SCAN response to a field in VASP (again, by damped steps, as the Born charges had missed their sum rule) (102 atoms): 1,475 s on 16 vCPUs (Intel Xeon).", "r²SCAN+U levels in VASP, 4 runs (97 to 102 atoms): 126 to 328 s each on 4 vCPUs (AMD EPYC).", "r²SCAN+U optical spectrum in VASP, 4 runs (97 to 102 atoms): 578 to 979 s each on 16 vCPUs (AMD EPYC)."]}